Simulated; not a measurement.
{"film": "amorphous MgSiO₃", "guest": "Co", "charge": "+1", "method": "Plane-wave PAW DFT in our DFT code, at Γ, in fixed periodic cells with one added atom of the guest. Many starts were proposed by a learned potential, and r²SCAN found every structure here, with a cutoff of 330 eV, coarse grids and a held total spin. Energies are single points at those structures, with a free spin and the program's search for lower electronic states, in r²SCAN, r²SCAN+rVV10 and PBEsol at 570 eV, and in HSE06 and DD-PBE0 at 510 eV. (The cutoffs are smooth, and the program's warnings quote their upper ends, 10% higher.) Another method may prefer another site, spin or path than r²SCAN's. DD-PBE0 is PBE0 with 1/ε∞ of exact exchange, here 0.4. A full shell with a wide gap was tested for a magnetic state only in r²SCAN. There is no spin–orbit coupling, and no thermal or zero-point term. A cell's highest filled and lowest empty Kohn–Sham levels are given where they lie at the guest, shifted for its images, which can put them outside the gap.", "cells": "The film is modelled by 5 periodic cells, with no surface, which were chosen from 8 for a low energy and a wide gap. They were quenched from the melt, with springs to keep hot anions from pairing: 5 by the learned potential NEP89, under 1 GPa, at a median of about 9 K/ps. The learned potential PET-MAD-S 1.6 then annealed each briefly and kept whichever of 210 or more local disturbances lowered it, and r²SCAN+rVV10 relaxed it to zero stress. This record uses 2 of them.", "check_against_measurements": "This film and charge haven't been checked. In the method's main check, which it missed, singly charged ions' barriers in SiO₂ and As₂Se₃ were about a quarter too low. Six looser comparisons were from 56% too low to 31% too high, and four disputed or doubtful measurements were missed by factors of 2 to 9.", "known_errors": "Cells' barriers scatter by a median 21% of their mean. A missed chain leaves a barrier too high, and a missed site too low. Searched twice as hard from another seed, 11 barriers under 2.8 eV moved by a mean of 7% (37% at worst). Higher ones are usually too high: 11 moved by a mean of 12% (39% at worst), mostly downwards. The RPA, at r²SCAN's structures, differed from 113 full shells' barriers by a mean of 4%, and VASP's r²SCAN from 14 barriers by 1%. In cells four times as large, 9 barriers at charge +1 moved by a mean of 1.4%, and 3 other saddles weren't found again. Real films have rarer and deeper traps, and other defects, than a few small cells do.", "film_alone": {"atoms_in_a_cell": {"Mg": 22, "O": 66, "Si": 22}, "density_g_per_cm3": 2.81, "r²SCAN_permittivity_at_Γ_as_a_median_of_three_cells": {"static": 7.14, "optical": 2.53}, "gap_at_Γ_eV": {"r²SCAN": 4.49, "r²SCAN+rVV10": 4.39, "PBEsol": 3.8, "HSE06": 5.57, "DD-PBE0": 7.84}}, "definitions": "A cell's barrier is the highest top on the lowest chain of hops found that takes the guest from its lowest site to a site at least 10 Å away, and counts from the lowest site. The search, in r²SCAN, pulled the guest from the low sites in many directions, ran elastic bands between some of them, converged the saddles that mattered, and relaxed to both sides of each. The other methods were run only at the first site and r²SCAN's one or two highest tops, so they can miss their own highest. It's that atom's own barrier, with no field and no other defect. The charge is the whole cell's, and the barrier has no correction for its images. The film's strain energy is that of its atoms as they stand, with the guest taken away, over the untouched film. Its lasting change compares the last site with the first, each emptied and relaxed. Two of the film's atoms count as bonded up to 0.33 Å over their covalent radii's sum, unless both are Si, Ge, B or P and they share two or more N, O or C neighbours. A bond is listed as broken or made only if their distance also changes by over 0.5 Å, and a metal's contacts with metals, Si or Ge aren't listed.", "this_charge's_mean_energy_over_the_stablest_at_mid-gap_eV": {"HSE06": 1.05}, "mean_barrier_eV": {"r²SCAN": 1.8, "r²SCAN+rVV10": 1.81, "PBEsol": 1.66, "HSE06": 1.73, "DD-PBE0": 1.71}, "methods_spread_percent_of_r²SCAN's": 8, "methods_agree_on_the_cells'_order": true, "rates": {"about": "log₁₀ of the rate a second of such a move, from each method's mean barrier, with an assumed prefactor of 10¹³ a second, no field, and the film and the charge unchanged. An error of 0.2 eV is 1.5 powers of ten at 400 °C.", "100 °C": {"r²SCAN": -11.3, "r²SCAN+rVV10": -11.4, "PBEsol": -9.4, "HSE06": -10.4, "DD-PBE0": -10.1, "r²SCAN's_slowest_and_fastest_cells": [-13.9, -8.7]}, "400 °C": {"r²SCAN": -0.5, "r²SCAN+rVV10": -0.6, "PBEsol": 0.6, "HSE06": 0.0, "DD-PBE0": 0.2, "r²SCAN's_slowest_and_fastest_cells": [-1.9, 1.0]}}, "by_cell": {"cell 1": {"search": "283 pulls and 13 bands met 137 sites and 28 converged saddles, in 11,415 force calls, of which the last 3,956 gained little or nothing.", "barrier_eV": {"r²SCAN": 1.99, "r²SCAN+rVV10": 2.01, "PBEsol": 1.86, "HSE06": 1.87, "DD-PBE0": 1.83}, "r²SCAN": {"lowest_site": {"film's_bonds_changed": {"broken": {"Mg–O": 1}, "made": {"Mg–O": 2}}, "neighbours_Å": "O 1.86, O 1.91", "guest's_Bader_charge_e": 0.7, "cell's_moment_μB": 2.0, "guest's_Hirshfeld_moment_μB": 1.96, "highest_filled_level": {"over_the_film's_valence_edge_eV": 1.61, "share_on_the_guest": 0.91}, "film's_strain_energy_eV": 1.3, "atoms_within_3.6_Å_of_the_guest_xyz": "O -1.55 -0.46 -0.92; O 1.66 0.54 0.78; Si 1.68 2.04 1.51; Si -2.44 0.73 -1.67; O 0.18 2.64 1.61; Mg 3.09 -0.42 -0.26; O 2.31 -0.56 -2.11; O -2.31 2.15 -0.95; Mg 0.57 -0.57 -3.26; O 0.80 -3.26 -0.53; Mg -1.29 3.14 0.38; O 1.02 -0.53 3.39"}, "highest_top": {"distance_from_the_lowest_site_Å": 3.2, "film's_bonds_changed_since_then": {"broken": {"Mg–O": 3}, "made": {"Mg–O": 2}}, "neighbours_Å": "O 1.90, O 1.99", "guest's_Bader_charge_e": 0.72, "cell's_moment_μB": 2.0, "guest's_Hirshfeld_moment_μB": 1.92, "highest_filled_level": {"over_the_film's_valence_edge_eV": 1.38, "share_on_the_guest": 0.84}, "film's_strain_energy_eV": 0.96, "atoms_within_3.6_Å_of_the_guest_xyz": "O -0.46 -0.21 1.83; O 1.60 -0.21 -1.15; Si 0.98 -0.91 2.26; O 2.19 -0.02 1.46; O -0.41 -1.43 -2.17; Mg -2.33 0.17 1.33; Si 0.87 -0.58 -2.56; Si 2.80 -0.41 -0.02; O 1.13 -2.44 1.78; O -0.29 2.82 -1.56; O -3.23 -0.83 -0.05; O 0.46 0.87 -3.27; O -2.01 1.08 -2.65; Si -0.70 1.97 -2.86; O 1.97 2.78 1.04"}, "hops": [{"top_eV": 1.99, "neighbours_at_the_top_Å": "O 1.90, O 1.99", "next_site_eV": 0.47, "neighbours_there_Å": "O 1.91, O 1.94, O 2.25", "guest_moves_Å": 4.7, "film's_largest_move_Å": 0.9, "lesser_sites_passed": 2}, {"top_eV": 1.06, "neighbours_at_the_top_Å": "O 1.97, O 2.21, O 2.31, O 2.35", "next_site_eV": 0.43, "neighbours_there_Å": "O 1.97, O 2.04, O 2.28", "guest_moves_Å": 3.5, "film's_largest_move_Å": 0.5, "lesser_sites_passed": 1}, {"top_eV": 1.84, "top_is": "the highest point of a pull or a band, as no saddle converged", "neighbours_at_the_top_Å": "O 2.07, O 2.10, O 2.25, O 2.37", "next_site_eV": 1.64, "neighbours_there_Å": "O 2.07, O 2.09, O 2.12, O 2.31, O 2.43, Mg 2.72", "guest_moves_Å": 5.1, "film's_largest_move_Å": 2.3, "lesser_sites_passed": 4}], "film's_bonds_changed_at_the_end": {"broken": {"Mg–O": 5}, "made": {"Mg–O": 4}}, "lasting_change_in_the_film_eV": 0.0}}, "cell 2": {"search": "151 pulls and 4 bands met 68 sites and 9 converged saddles, in 4,426 force calls, of which the last 3,771 gained little or nothing.", "barrier_eV": {"r²SCAN": 1.61, "r²SCAN+rVV10": 1.61, "PBEsol": 1.47, "HSE06": 1.59, "DD-PBE0": 1.59}, "r²SCAN": {"lowest_site": {"film's_bonds_changed": {"broken": {"Mg–O": 9}, "made": {"Mg–O": 10}}, "neighbours_Å": "O 1.88, O 2.03", "guest's_Bader_charge_e": 0.78, "cell's_moment_μB": 2.0, "guest's_Hirshfeld_moment_μB": 1.96, "highest_filled_level": {"over_the_film's_valence_edge_eV": 2.19, "share_on_the_guest": 0.83}, "film's_strain_energy_eV": 0.15, "atoms_within_3.6_Å_of_the_guest_xyz": "O -1.50 0.25 1.11; O 1.31 -1.24 -0.93; O 1.18 1.90 -1.29; O 0.21 2.67 1.15; Si 1.79 -2.37 0.20; O 1.30 0.17 2.74; Si -2.52 -0.95 1.49; O 0.51 -2.86 1.10; Si 0.49 3.08 -0.37; O -2.05 -2.33 0.66; Si 1.82 -1.00 -2.52; Mg -1.63 2.10 1.97; O 2.73 -1.49 1.21; O 0.42 -1.00 -3.31"}, "highest_top": {"distance_from_the_lowest_site_Å": 3.6, "film's_bonds_changed_since_then": "none", "neighbours_Å": "O 1.92, O 1.97, O 2.31, Mg 3.04", "guest's_Bader_charge_e": 0.77, "cell's_moment_μB": 2.0, "guest's_Hirshfeld_moment_μB": 1.91, "highest_filled_level": {"over_the_film's_valence_edge_eV": 1.54, "share_on_the_guest": 0.89}, "film's_strain_energy_eV": 0.41, "atoms_within_3.6_Å_of_the_guest_xyz": "O -0.07 1.90 -0.28; O -0.85 -1.25 1.26; O -1.94 -0.85 -0.93; Si -1.82 -2.06 0.17; O -0.80 0.75 -2.61; Si -0.81 2.17 -1.79; O 1.20 -2.74 0.07; Mg 2.16 0.06 2.13; Si -1.05 -0.61 2.79; Si -1.72 -0.61 -2.54; Si 0.64 3.02 0.73; O 1.83 2.17 1.49; O 0.28 0.26 3.25; O 2.03 -1.88 -2.17; O 3.41 -0.47 0.70; O 1.66 -1.94 2.50"}, "hops": [{"top_eV": 1.61, "neighbours_at_the_top_Å": "O 1.92, O 1.97, O 2.31, Mg 3.04", "next_site_eV": 1.1, "neighbours_there_Å": "O 2.10, O 2.23, O 2.24, Mg 2.66", "guest_moves_Å": 4.8, "film's_largest_move_Å": 0.4, "lesser_sites_passed": 1}, {"top_eV": 1.26, "neighbours_at_the_top_Å": "O 1.91, O 2.07, O 2.35", "next_site_eV": 0.37, "neighbours_there_Å": "O 1.85, O 1.95, O 2.27, Mg 2.66", "guest_moves_Å": 1.5, "film's_largest_move_Å": 0.9}, {"top_eV": 1.09, "neighbours_at_the_top_Å": "O 1.95, O 2.27, Mg 2.85", "next_site_eV": 0.19, "neighbours_there_Å": "O 1.86, O 1.97", "guest_moves_Å": 3.6, "film's_largest_move_Å": 1.1}, {"top_eV": 0.66, "neighbours_at_the_top_Å": "O 1.94, O 2.32", "next_site_eV": 0.0, "neighbours_there_Å": "O 1.88, O 2.03", "guest_moves_Å": 2.6, "film's_largest_move_Å": 0.7, "lesser_sites_passed": 1}], "film's_bonds_changed_at_the_end": "none", "lasting_change_in_the_film_eV": 0.0}}}, "run_times": ["further relaxations at one charge, in r²SCAN at the searches' cutoff, in our DFT code, 2 runs (111 atoms): 152 to 182 s each on one H100.", "a stretch of the search for hops, in r²SCAN at the searches' cutoff, in our DFT code, 3 runs (111 atoms): 1,429 to 2,408 s each on one H100.", "bands that could complete a lower chain, in r²SCAN at the searches' cutoff, in our DFT code, 3 runs (111 atoms): 44 to 134 s each on one H100.", "single points in r²SCAN, with the search for lower states, in our DFT code, 6 runs (110 to 111 atoms): 74 to 883 s each on 8 vCPUs (AMD EPYC 9755).", "single points in r²SCAN, then r²SCAN+rVV10, then PBEsol, with the search for lower states, in our DFT code, 5 runs (111 atoms): 260 to 434 s each on 8 vCPUs (AMD EPYC 9755).", "single points in HSE06, then DD-PBE0, with the search for lower states, in our DFT code, 5 runs (111 atoms): 41 to 51 s each on one H100.", "relaxations of the film with the guest taken out, in r²SCAN at the searches' cutoff, in our DFT code, 2 runs (110 atoms): 117 to 292 s each on 4 vCPUs (AMD EPYC 9755)."]}